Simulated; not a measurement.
{"material": "amorphous SiO₂/largely crystalline HfO₂ with an oxide layer of 75% Tm and 25% In", "family": "dipole layers between amorphous silica and largely crystalline hafnia", "design": {"dopant": "Tm", "codopant": "In", "share": 25}, "added_cations_1e14_per_cm2": {"In": 1.81, "Tm": 5.44}, "method": "Learned potentials made this structure. NEP89 quenched the two films, and PET-MAD relaxed them, and then, with every mass set to 25 u, melted the middle of the stack at 5000 K, held it at 3200 K for 4.5 ps, cooled it to 1400 K in 9 ps and then to 100 K, and relaxed it. r²SCAN in our DFT code at 500 eV (PAW, Γ point, dipole correction) then relaxed it for up to 12 steps, towards 0.12 eV/Å. Atoms tagged 0 stayed where the potentials put them, and those tagged 2 moved as one body. The undoped stacks' and crystalline oxides' values were calculated beforehand in our DFT code, with the same PAW files. A threshold shift is the vacuum step of a blank, which is the same stack with a layer of HfO₂, less this stack's. The learned potential is poor for open 4f shells, so it melted Lu in place of Tm, and only the DFT relaxation tells the two apart. There Tm is trivalent, with its 4f electrons held in the core, so their levels are left out of the gap.", "check_against_measurements": "This method missed its check: for six elements, differences between mean shifts were 0.32 V off, where 0.25 was allowed and predicting no change gives 0.44. That supports a large change's direction, and not its size. The other quantities are unchecked. No measured shift was compared for In. No measured shift was compared for Tm.", "limits": "There is no silicon channel, gate metal or fixed charge, and the layer was put at the interface by hand. The potentials have no explicit long-range electrostatics. PET-MAD's energies favour large dipoles more than r²SCAN's do, so it probably exaggerates differences between layers. The slab's free faces can set its gap. The melt's height is fixed by an assumed volume for each oxide, which the added thickness mostly repeats.", "note": "This is one small glass. Its step scatters from glass to glass by 0.6 to 1.2 V, depending on the layer, so only the mean of many is a prediction. A state's shares are as our DFT code divides it among the atoms, and another division would give other shares.", "caution": "Some of these results are doubtful; see the notes after them.", "zero_of_the_shifts": "The blank only adds HfO₂ to HfO₂, which should shift nothing, yet its vacuum step lies 0.26 ± 0.05 V from that of the stack with no layer, for an unknown cause. So the zero of these shifts is unsure by about that much, and those from the blank were mostly more negative than the measured ones. This layer's mean shift is negative from the blank and positive from the stack with no layer, so the calculation doesn't show which way it moves a threshold.", "threshold_shift_of_all_cells_V": {"mean": -0.171, "standard_error": 0.075, "cells": 128, "mean_from_the_stack_with_no_layer": 0.094}, "r2SCAN": {"vacuum_step_hafnia_less_silica_eV": -2.06, "slab_gap_eV": 4.169, "highest_filled_state_shares": {"O": 0.95, "Si": 0.02, "Hf": 0.0, "Tm": 0.03, "In": 0.0}, "lowest_empty_state_shares": {"O": 0.42, "Si": 0.01, "Hf": 0.53, "Tm": 0.01, "In": 0.03}, "threshold_shift_V": 0.415, "largest_force_left_eV_per_angstrom": 0.067, "dopants": {"In": {"effective_coordination_number": 4.68, "oxygen_bond_angstrom": 2.096, "share_of_its_oxygens_on_Si": 0.9, "share_of_its_oxygens_on_Hf": 0.3}, "Tm": {"effective_coordination_number": 4.81, "oxygen_bond_angstrom": 2.208, "share_of_its_oxygens_on_Si": 0.6, "share_of_its_oxygens_on_Hf": 0.5}}, "Si_O_Si_bridges": 38, "oxygens_on_one_Si": 20, "O_O_bonds": 0}, "structure_from_the_learned_potentials": {"cell_angstrom": [10.5, 10.5, 29.0], "elements": "O Si Si O O Si Si O O Si O O Si O O O O O Si O O O O O O O O O Si O O Si O O O Si Si O O O Si O O O Si O O Si O O Si Si Si O Si O O O O Si O O Si Si Si O Si Si O O O O O O Hf O Hf Hf O O O O Hf Hf O Hf O O O O O O Hf Hf O O Hf Hf O O Hf O O Hf Hf O O O O Hf Hf O O Hf O O Hf O O O O O Hf O O Hf O Hf O Hf O O O O Hf O O O Hf O O O O Hf Tm O O O O O O In O Tm In Tm O O O O Tm Tm O Tm", "tags": "01110100000101101000111101010101000000001111011110100011100101011101100111221122212122111222121122112212222111121121112212121211122222121122112111111111111111111111", "positions_angstrom": [[0.079, 10.281, 7.639], [0.922, 2.682, 14.643], [4.878, 5.776, 12.867], [0.71, 3.537, 9.84], [1.404, 2.57, 7.436], [7.065, 2.843, 9.072], [5.028, 10.358, 7.004], [2.867, 2.865, 5.325], [10.083, 4.404, 7.659], [9.795, 4.608, 6.048], [2.537, 8.238, 8.408], [6.607, 1.448, 9.784], [1.362, 2.436, 5.814], [9.406, 7.99, 14.737], [8.946, 2.704, 17.782], [9.0, 10.304, 5.48], [3.371, 5.242, 12.632], [5.268, 10.115, 8.583], [1.043, 3.939, 8.235], [8.203, 4.44, 5.696], [8.76, 9.204, 9.257], [0.08, 9.026, 12.83], [4.196, 9.734, 13.261], [0.872, 8.856, 10.257], [4.459, 1.349, 6.7], [2.042, 0.085, 12.034], [0.972, 0.906, 5.424], [4.917, 7.372, 13.253], [0.024, 10.211, 6.002], [3.827, 1.831, 13.199], [4.045, 9.175, 6.471], [8.04, 1.881, 16.696], [6.815, 3.069, 7.48], [0.403, 8.743, 5.481], [2.076, 5.134, 7.84], [9.358, 0.05, 8.692], [3.682, 5.298, 8.062], [0.218, 3.483, 5.287], [10.279, 6.094, 5.598], [7.656, 1.917, 5.361], [5.754, 5.445, 10.039], [2.448, 8.032, 12.289], [5.873, 5.69, 11.632], [4.314, 0.631, 10.899], [0.621, 7.326, 6.221], [4.166, 5.487, 9.599], [2.231, 2.332, 15.576], [5.632, 0.186, 10.065], [6.256, 9.51, 11.011], [2.228, 7.192, 6.01], [1.34, 9.145, 11.768], [4.264, 2.882, 6.171], [7.805, 0.562, 6.225], [8.265, 0.832, 7.77], [9.82, 2.62, 10.329], [6.139, 3.923, 9.796], [8.577, 3.198, 9.478], [6.435, 10.212, 6.221], [4.238, 3.925, 7.429], [3.52, 8.216, 13.509], [4.31, 6.599, 7.309], [1.257, 6.35, 10.065], [3.308, 7.849, 7.019], [3.587, 0.536, 12.341], [1.182, 7.656, 9.135], [9.936, 1.064, 9.852], [7.058, 3.302, 5.909], [9.595, 7.679, 13.126], [6.711, 6.538, 9.368], [5.545, 3.432, 5.292], [0.199, 7.421, 7.805], [9.626, 2.886, 11.894], [1.719, 9.958, 16.075], [4.393, 3.866, 16.238], [4.201, 3.811, 22.187], [0.319, 3.814, 23.662], [7.264, 8.918, 19.951], [6.355, 4.702, 15.942], [5.616, 5.566, 21.704], [3.087, 5.561, 21.899], [2.761, 0.31, 23.71], [9.308, 3.895, 20.077], [6.865, 2.06, 23.288], [10.444, 4.19, 17.413], [8.338, 5.562, 21.9], [6.866, 9.06, 23.288], [3.995, 4.073, 19.707], [0.783, 0.43, 19.196], [0.206, 1.343, 14.092], [8.01, 7.31, 23.711], [5.57, 3.814, 23.659], [5.614, 2.064, 21.702], [6.009, 9.887, 17.104], [1.616, 9.059, 23.289], [5.654, 9.818, 19.196], [3.882, 6.031, 17.889], [1.616, 5.56, 23.29], [4.202, 7.312, 22.189], [9.28, 5.791, 17.716], [7.611, 0.503, 13.231], [1.615, 2.06, 23.288], [0.32, 0.314, 23.661], [3.153, 1.864, 18.093], [9.453, 3.811, 22.188], [9.452, 7.313, 22.188], [0.319, 7.316, 23.664], [0.365, 2.065, 21.704], [6.562, 5.76, 17.665], [9.344, 7.554, 20.011], [3.115, 4.124, 17.816], [5.288, 5.675, 19.397], [3.088, 9.06, 21.9], [7.496, 8.594, 17.981], [8.313, 5.593, 19.508], [8.011, 0.31, 23.71], [6.816, 4.183, 19.617], [8.242, 7.476, 16.402], [4.983, 0.537, 15.834], [2.76, 7.308, 23.712], [3.087, 2.063, 21.898], [6.871, 6.946, 20.038], [8.337, 9.062, 21.899], [3.149, 0.714, 16.458], [2.762, 3.81, 23.713], [4.263, 7.346, 20.128], [9.451, 0.312, 22.186], [1.288, 3.435, 18.733], [1.976, 1.777, 19.781], [8.729, 10.484, 19.963], [4.201, 0.312, 22.187], [5.569, 0.316, 23.66], [0.367, 5.566, 21.705], [8.338, 2.062, 21.898], [5.569, 7.314, 23.663], [3.653, 9.082, 19.418], [0.366, 9.064, 21.704], [1.604, 5.283, 16.918], [10.34, 6.342, 12.724], [6.866, 5.56, 23.289], [5.616, 9.064, 21.705], [3.418, 0.375, 20.211], [9.964, 8.685, 17.194], [8.012, 3.81, 23.712], [10.45, 9.088, 19.076], [6.579, 9.305, 13.353], [7.628, 5.987, 15.242], [10.299, 3.446, 15.552], [1.531, 3.694, 13.54], [1.816, 8.328, 18.842], [6.815, 8.768, 15.555], [8.144, 7.951, 12.404], [7.583, 8.052, 10.341], [3.976, 9.211, 17.421], [10.351, 9.941, 15.235], [3.584, 3.582, 14.2], [2.46, 7.385, 16.903], [5.398, 4.806, 14.071], [6.965, 1.186, 17.715], [7.405, 2.986, 15.64], [8.797, 0.803, 15.806], [7.828, 2.282, 19.634], [1.288, 5.181, 11.796], [2.939, 7.756, 14.903], [8.7, 2.085, 13.689]]}, "structure_after_r2SCAN": {"cell_angstrom": [10.5, 10.5, 29.0], "elements": "O Si Si O O Si Si O O Si O O Si O O O O O Si O O O O O O O O O Si O O Si O O O Si Si O O O Si O O O Si O O Si O O Si Si Si O Si O O O O Si O O Si Si Si O Si Si O O O O O O Hf O Hf Hf O O O O Hf Hf O Hf O O O O O O Hf Hf O O Hf Hf O O Hf O O Hf Hf O O O O Hf Hf O O Hf O O Hf O O O O O Hf O O Hf O Hf O Hf O O O O Hf O O O Hf O O O O Hf Tm O O O O O O In O Tm In Tm O O O O Tm Tm O Tm", "tags": "01110100000101101000111101010101000000001111011110100011100101011101100111221122212122111222121122112212222111121121112212121211122222121122112111111111111111111111", "positions_angstrom": [[0.079, 10.281, 7.639], [0.728, 2.865, 14.516], [4.748, 5.929, 12.697], [0.712, 3.544, 9.824], [1.404, 2.57, 7.436], [7.062, 2.865, 9.063], [5.028, 10.358, 7.004], [2.867, 2.865, 5.325], [10.083, 4.404, 7.659], [9.795, 4.608, 6.048], [2.537, 8.238, 8.408], [6.589, 1.478, 9.769], [1.362, 2.436, 5.814], [9.222, 8.142, 14.559], [8.636, 2.96, 17.569], [9.0, 10.304, 5.48], [3.26, 5.364, 12.435], [5.268, 10.115, 8.583], [1.043, 3.939, 8.235], [8.203, 4.44, 5.696], [8.729, 9.219, 9.249], [-0.06, 9.163, 12.681], [4.055, 9.894, 13.137], [0.783, 8.958, 10.132], [4.459, 1.349, 6.7], [1.907, 0.242, 11.873], [0.972, 0.906, 5.424], [4.778, 7.529, 13.053], [0.024, 10.211, 6.002], [3.625, 1.986, 13.08], [4.045, 9.175, 6.471], [7.796, 2.063, 16.496], [6.815, 3.069, 7.48], [0.403, 8.743, 5.481], [2.076, 5.134, 7.84], [9.358, 0.05, 8.692], [3.682, 5.298, 8.062], [0.218, 3.483, 5.287], [10.279, 6.094, 5.598], [7.656, 1.917, 5.361], [5.75, 5.467, 9.981], [2.324, 8.198, 12.143], [5.854, 5.822, 11.554], [4.246, 0.778, 10.815], [0.621, 7.326, 6.221], [4.158, 5.465, 9.591], [1.997, 2.547, 15.498], [5.567, 0.26, 10.033], [6.138, 9.553, 10.954], [2.228, 7.192, 6.01], [1.214, 9.291, 11.637], [4.264, 2.882, 6.171], [7.805, 0.562, 6.225], [8.265, 0.832, 7.77], [9.814, 2.644, 10.286], [6.172, 3.942, 9.841], [8.584, 3.204, 9.418], [6.435, 10.212, 6.221], [4.238, 3.925, 7.429], [3.395, 8.37, 13.346], [4.31, 6.599, 7.309], [1.22, 6.42, 10.033], [3.308, 7.849, 7.019], [3.444, 0.684, 12.219], [1.157, 7.71, 9.106], [9.924, 1.076, 9.861], [7.058, 3.302, 5.909], [9.454, 7.81, 12.964], [6.678, 6.529, 9.228], [5.545, 3.432, 5.292], [0.199, 7.421, 7.805], [9.61, 3.051, 11.819], [1.535, 10.093, 15.822], [4.188, 4.064, 16.06], [3.892, 4.028, 21.94], [0.01, 4.031, 23.415], [7.016, 9.106, 19.712], [6.166, 4.881, 15.775], [5.308, 5.783, 21.458], [2.778, 5.778, 21.652], [2.452, 0.527, 23.463], [9.0, 4.113, 19.836], [6.556, 2.277, 23.041], [10.163, 4.405, 17.191], [8.029, 5.778, 21.653], [6.557, 9.276, 23.041], [3.673, 4.279, 19.476], [0.564, 0.64, 18.937], [0.053, 1.52, 13.944], [7.701, 7.526, 23.465], [5.261, 4.031, 23.413], [5.305, 2.281, 21.455], [5.771, 10.053, 16.873], [1.307, 9.275, 23.042], [5.412, 9.99, 18.949], [3.575, 6.234, 17.658], [1.307, 5.777, 23.043], [3.893, 7.528, 21.942], [9.008, 6.014, 17.509], [7.558, 0.601, 13.099], [1.306, 2.277, 23.041], [0.011, 0.531, 23.414], [2.945, 2.055, 17.888], [9.144, 4.028, 21.941], [9.143, 7.529, 21.941], [0.01, 7.532, 23.417], [0.056, 2.282, 21.457], [6.298, 5.953, 17.49], [9.05, 7.767, 19.778], [2.825, 4.324, 17.556], [4.971, 5.88, 19.164], [2.779, 9.277, 21.653], [7.328, 8.822, 17.765], [7.998, 5.799, 19.28], [7.702, 0.526, 23.464], [6.497, 4.384, 19.416], [8.066, 7.657, 16.217], [4.77, 0.749, 15.645], [2.451, 7.525, 23.465], [2.778, 2.28, 21.652], [6.566, 7.165, 19.814], [8.028, 9.278, 21.653], [2.935, 0.875, 16.269], [2.453, 4.027, 23.466], [3.967, 7.548, 19.892], [9.142, 0.529, 21.94], [1.008, 3.604, 18.456], [1.744, 1.992, 19.536], [8.494, 10.707, 19.745], [3.892, 0.528, 21.94], [5.26, 0.532, 23.414], [0.058, 5.782, 21.458], [8.029, 2.279, 21.651], [5.26, 7.531, 23.416], [3.4, 9.289, 19.186], [0.057, 9.281, 21.457], [1.306, 5.491, 16.674], [10.192, 6.464, 12.6], [6.557, 5.777, 23.042], [5.307, 9.281, 21.458], [3.176, 0.579, 19.973], [9.819, 8.838, 16.966], [7.703, 4.027, 23.465], [10.195, 9.308, 18.864], [6.464, 9.417, 13.192], [7.454, 6.143, 15.084], [10.036, 3.625, 15.339], [1.394, 3.879, 13.459], [1.556, 8.558, 18.653], [6.597, 8.917, 15.37], [8.008, 8.054, 12.252], [7.438, 8.089, 10.206], [3.728, 9.408, 17.193], [10.148, 10.116, 15.007], [3.432, 3.752, 14.052], [2.128, 7.622, 16.681], [5.24, 4.996, 13.936], [6.728, 1.356, 17.503], [7.153, 3.132, 15.412], [8.621, 1.002, 15.651], [7.501, 2.49, 19.411], [1.092, 5.203, 11.695], [2.829, 7.88, 14.732], [8.519, 2.277, 13.564]]}, "notes_on_the_results": {"known_limit": "Where our DFT code holds a lanthanide's 4f shell in the core, it uses pslibrary's PAW files with an added f projector. That projector was set by agreement with VASP, so a repeat in VASP isn't wholly independent. "}, "run_times": ["melt and quench of 2 cells with the learned potential PET-MAD, 64 runs (164 atoms): 2,062 to 6,628 s each on 4 vCPUs (AMD EPYC, Intel Xeon).", "r²SCAN relaxation in our DFT code, 128 runs (164 atoms): 166 to 1,168 s each on 16 vCPUs (AMD EPYC, Intel Xeon).", "HSE06 single point in our DFT code, 4 runs (164 atoms): 522 to 1,091 s each on 16 vCPUs (AMD EPYC, Intel Xeon)."]}